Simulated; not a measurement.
{"formula": "K3TlIn2I6", "space_group": "C2/m", "property": "relaxed structure and formation energy", "method": {"name": "r²SCAN+rVV10", "program": "our DFT code"}, "notes": ["A learned potential took the relaxation's first steps, and DFT finished it. No distortion of lower symmetry was looked for, except any that an order of spins or orbitals brings, so the crystal may be unstable against one.", "The values with spin–orbit coupling rest on a further run, with no atom moved. All the others leave it out. In our tests on six compounds, our DFT code and VASP differed by 0.01 eV per atom on average in the coupling's effect on the formation energy.", "The hull is built from a list of measured and predicted phases of these elements, in the same method. Most of those were relaxed by a learned potential and then loosely by DFT, which in a few left the potential's cell as it was.", "Without spin–orbit coupling, which lowers free atoms of Tl, Pb, Bi and Po, the cohesive energy is too high.", "A label such as K1 counts that element's sites, in the structure's order.", "The formation energy is relative to bcc K, hcp Tl, fcc In and solid I₂.", "Our list of phases has no other structure of this formula, so none was compared.", "Without spin–orbit coupling, the gap in r²SCAN+rVV10 of a halide of Tl or Pb is typically about 10% too narrow.", "With spin–orbit coupling a gap in r²SCAN+rVV10 is usually too narrow, so it needn't be nearer the real one than the gap without."], "values": {"formation_energy_eV_per_atom": -1.107, "energy_above_hull_meV_per_atom": 34, "cohesive_energy_eV_per_atom": 2.7, "band_gap_eV": 2.81, "gap_is_direct": true, "least_direct_gap_eV": 2.81, "density_g_per_cm3": 4.28, "volume_Å3_per_atom": 42.48, "magnetic_order": "none", "formation_energy_with_spin_orbit_eV_per_atom": -1.08, "band_gap_with_spin_orbit_eV": 2.63, "least_direct_gap_with_spin_orbit_eV": 2.63, "dimensions_of_bonding": 3, "is_polar": false, "nearest_neighbours_Å": {"In–I": 3.48, "K–I": 3.48, "Tl–I": 3.5}, "neighbours": {"K1 and K2": "6 I at 3.48 to 3.49 Å [KI₆ octahedron]", "Tl": "6 I at 3.50 Å [TlI₆ octahedron]", "In": "6 I (1 at 3.48 and 5 at 3.49 Å) [InI₆ octahedron]", "I1": "3 In (1 at 3.48 and 2 at 3.49 Å) and 3 K at 3.49 Å", "I2": "3 K (1 at 3.48 and 2 at 3.49 Å), 2 In at 3.49 Å and 1 Tl at 3.50 Å", "I3": "3 K (2 at 3.48 and 1 at 3.49 Å), 1 In at 3.49 Å and 2 Tl at 3.50 Å"}, "lowest_mixture_of_other_formulas": [{"formula": "KI", "space_group": "Fm-3m", "share_of_atoms": 0.5, "formation_energy_eV_per_atom": -1.693, "structure_is_from": "the Materials Project"}, {"formula": "InI", "space_group": "Cmcm", "share_of_atoms": 0.333, "formation_energy_eV_per_atom": -0.522, "structure_is_from": "the Materials Project"}, {"formula": "TlI", "space_group": "Cmcm", "share_of_atoms": 0.167, "formation_energy_eV_per_atom": -0.724, "structure_is_from": "the Materials Project"}], "energy_above_that_mixture_meV_per_atom": 34}, "structure": {"cell": {"a": 21.561, "b": 4.918, "c": 9.903, "beta": 103.86}, "sites": [["K", "2a", 0, 0, 0], ["K", "4i", 0.3335, 0, 0.6668], ["Tl", "2c", 0, 0, 0.5], ["In", "4i", 0.3331, 0, 0.1665], ["I", "4i", 0.1668, 0, 0.0828], ["I", "4i", 0.1671, 0, 0.5839], ["I", "4i", 0.4998, 0, 0.2489]], "relaxed_in": "r²SCAN+rVV10", "before_relaxation": {"source": "a calculated one from the Alexandria database", "space_group": "C2/m", "cell": {"a": 21.966, "b": 5.024, "c": 10.084, "beta": 103.47}, "sites": [["K", "2a", 0, 0, 0], ["K", "4i", 0.3337, 0, 0.6659], ["Tl", "2c", 0, 0, 0.5], ["In", "4i", 0.3326, 0, 0.1653], ["I", "4i", 0.167, 0, 0.0831], ["I", "4i", 0.167, 0, 0.586], ["I", "4i", 0.4991, 0, 0.2493]]}}, "repeats": [{"of": "relaxation and ground state", "report": ["VASP relaxed K₃TlIn₂I₆ again in r²SCAN+rVV10, from our DFT code's structure but with its own starting spins, with VASP's own PAW files and energies of the elements. Our DFT code's values are in brackets.", "It has space group C2/m, with a = 21.584 Å (21.561 Å), b = 4.924 Å (4.918 Å), c = 9.913 Å (9.903 Å), β = 103.83° (103.86°), and no atom shifted by more than 0.004 Å within the cell.", "Formation energy: −1.110 eV per atom (−1.107).", "Volume: 42.62 Å³ per atom (42.48).", "Gap: 2.81 eV (2.81)."], "run_times": {"this_calculation": ["The learned potential PET-OMat, finite-difference Hessian to precondition DFT's relaxation, 2 runs (12 atoms): 13 s each on 4 vCPUs (AMD EPYC)."]}}], "notes_on_the_results": {"notes": ["Through its 6 I, Tl shares edges with 2 Tl and 4 In. Through its 6 I, In shares edges with 2 Tl and 4 In. That count leaves out K.", "No moments survive from a start with parallel spins.", "The band gap is direct, at the zone-boundary point k = (1, 0, −0.5). Here k is in the reciprocal axes of the conventional cell."], "on_the_method": {"known_error": "On compounds with a large volume per atom in our tests, it missed measured formation enthalpies by 0.06 eV per atom and volumes by 1.7% on average. Its competing phases and elements may have used any of our builds. Put on one zero, their energies agreed within 0.13 meV per atom in nine of ten, but about one magnetic run in fifty ended in another state."}}, "run_times": {"relaxation_and_ground_state": ["The learned potential PET-MAD, first guess at the structure, which DFT may not use (12 atoms): 12 s on 4 vCPUs (AMD EPYC).", "Our DFT code, r²SCAN+rVV10 single point, 2 runs (12 atoms): 13 s (15 k-points) and 42 s (24 k-points, spin-polarised) on 4 vCPUs (Intel Xeon).", "Our DFT code, r²SCAN+rVV10 relaxation, 2 runs (12 atoms): 12 s (96 k-points, 2 steps) and 15 s (24 k-points, 6 steps) on 16 vCPUs (Intel Xeon).", "Our DFT code, r²SCAN+rVV10 single point with band energies, 2 runs (12 atoms, 24 k-points): 9 s (bands at 18 k-points) and 18 s (bands at 61 k-points) on 16 vCPUs (Intel Xeon).", "Our DFT code, r²SCAN+rVV10+SOC single point with band energies, 2 runs (12 atoms, 15 k-points): 13 s (with a search for the band edges over many further k-points) and 28 s (bands at 11 k-points) on 16 vCPUs.", "Together these used 30 vCPU-minutes."]}}